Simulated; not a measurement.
{"formula": "V2O3(SeO4)2", "space_group": "C2/c", "property": "point defect", "of": {"defect": "interstitial V"}, "method": {"name": "r²SCAN supercell at one k-point, searched from several starting structures in PBEsol, relaxed in VASP, given its energies by single points in our DFT code, corrected for its size, and set against HSE06's band edges", "program": "VASP 6.6.1 for the supercells' structures, with our DFT code for their energies, our DFT code for the band edges and the permittivity, and pydefect 0.10.1 for the correction", "known_error": "This sort of defect wasn't checked systematically, but donors' levels deeper than 0.1 eV were 0.4 eV from measured ones on average, and anion vacancies' 0.6 eV; formation energies were 0.5 eV off for Schottky and Frenkel pairs, nearly all in halides, and a like calculation of neutral oxygen vacancies was 0.8 eV off. All those tests but the oxygen vacancies' had VASP's energies for the supercells, and not our DFT code's. The cells weren't relaxed again in our DFT code, which would usually change the energies only slightly. A capture's relaxation and emission peak are more sensitive to that."}, "notes": ["Charges from +3 to −1 were calculated, in a supercell of 90 atoms whose images lie 9.8 Å apart. There, at one mean-value k-point, away from Γ, VASP relaxed 26 defect structures with PBEsol, and then, with r²SCAN, the best at each charge that the defect held. A relaxation stops, often at its first step in the second functional, once it is predicted to gain under 4 meV more in the first or 8 meV in the second, and that gain is counted. One that runs out of steps may have up to 50 meV left. The size correction (after Kumagai and Oba) uses a static permittivity of 7.6 to 17.9 by axis.", "By these energies the crystal can't form from O₂ at 1000 K and 1 bar (−1.10 eV for O), so, of the growths that its competing phases allow, the one that needs the least of that gas is taken, whether or not it is the best. These energies put the crystal 24 meV per atom above its competing phases of other formulas, which is within the functional's error, so it is taken as level with them, which narrows the chemical potentials' range or fixes them. From its element at 0 K, whatever else that would form, it costs 8.63 eV less.", "Where V has a partly filled d or f shell, its levels are less sure, since r²SCAN misplaces such a shell.", "The remaining notes are on the crystal's structure and ground state.", "In our tests on thirteen oxides of pentavalent V, the gap in r²SCAN was from 13% narrower than the measured one to 30% wider, and more often wider."], "values": {"host_band_gap_eV": 3.74, "stable_charges": [3, 1, 0, -1], "transition_levels": [{"charges": "+3/+1", "above_valence_band_eV": 1.71, "below_conduction_band_eV": 2.03}, {"charges": "+1/0", "above_valence_band_eV": 2.72, "below_conduction_band_eV": 1.02}, {"charges": "0/-1", "above_valence_band_eV": 3.48, "below_conduction_band_eV": 0.25}], "formation_energy_with_fermi_level_at_valence_band_top_eV": {"+3": -2.47, "+2": -0.34, "+1": 0.94, "0": 3.66, "-1": 7.14}, "formation_energy_with_fermi_level_in_mid_gap_eV": 2.81, "growth_for_these_energies": {"chemical_potentials_from_elements_at_0_K_eV": {"V": -8.63}, "in_equilibrium_with": ["the phases into which the crystal would decompose, in its place", "solid V₂O₅ from the Materials Project"]}, "opposite_growth": {"chemical_potentials_from_elements_at_0_K_eV": {"V": -8.77}, "in_equilibrium_with": ["the phases into which the crystal would decompose, in its place", "solid V₂O₃(SeO₃)₂ from the Materials Project", "solid (VO)₂(SeO₃)₃ from the Materials Project"], "adds_to_formation_energy_eV": 0.15}, "unpaired_electrons": {"+3": 0, "+1": 0, "0": 1, "-1": 2}, "capture_of_a_carrier": {"charge_before": 2, "captures": "hole", "zero_phonon_line_eV": 2.13, "relaxation_energy_eV": 1.43, "mean_phonon_energy_meV": 49, "huang_rhys_factor": null, "classical_barrier_to_nonradiative_capture_eV": 0.09, "emission_peak_if_radiative_eV": null, "emission_width_at_300_K_eV": null}}, "structure": {"cell": {"a": 15.398, "b": 5.567, "c": 9.815, "beta": 111.54}, "sites": [["V", "8f", 0.1214, 0.0863, 0.2933], ["Se", "8f", 0.1467, 0.3647, 0.5995], ["O", "4e", 0, 0.1123, 0.25], ["O", "8f", 0.0909, 0.4059, 0.1254], ["O", "8f", 0.0956, 0.1095, 0.6181], ["O", "8f", 0.1474, 0.3634, 0.4306], ["O", "8f", 0.1514, 0.1157, 0.9113], ["O", "8f", 0.2445, 0.151, 0.2805]], "relaxed_in": "r²SCAN", "starting_structure": "a calculated one from the Materials Project"}, "ground_state": {"method": "r²SCAN", "program": "our DFT code", "energy_above_hull_meV_per_atom": 28, "magnetic_order": "none"}, "notes_on_the_results": {"notes": ["Aligned by the mean electrostatic potential, HSE06's valence-band top lies 0.77 eV below r²SCAN's, and its conduction-band bottom 0.55 eV above r²SCAN's, whose gap is 2.41 eV with the supercell's settings. Unless it is said below, a deep level stays put while those edges move, so its depth changes by that edge's shift.", "The formation energies and levels are from single points in our DFT code with r²SCAN, at the same k-point, on the structures that VASP relaxed: the perfect cell's and the defect's at charges of +3, +2, +1, 0 and −1. The elements' energies are our DFT code's too, as the chemical potentials are. The structures, the spins, the orbitals that decide which states count and the relaxation that follows a capture are VASP's. So are r²SCAN's own gap and band edges above, and the energy by which the perfect crystal traps a carrier, which therefore compares only roughly with the energies here.", "The level (+3/+1) takes more than one electron at once (negative U), and there the charge +2 lies 0.42 eV higher.", "At a charge of +3, it has 3 O at 1.63 to 1.78 Å. At a charge of +1, it has 2 O at 1.63 Å, and one Se atom has moved 1.4 Å away from it. At a charge of 0, with one unpaired electron and 73% of the atoms' spin on two V, it has 4 O at 1.64 to 1.98 Å, and one Se atom has moved 1.5 Å away from it. At a charge of −1, with two unpaired electrons and 81% of the atoms' spin on two V, it has 3 O at 1.63 to 1.77 Å, and one O atom has moved 1.2 Å towards it.", "At a charge of +2 the defect can capture a hole from the valence-band top, which frees 2.13 eV. The atoms then move, by 8.3 amu^½ Å in mass-weighted distance, and give 1.43 eV to phonons, so the emission peaks at 0.70 eV. Of that relaxation, 0.37 eV is the correction for the cell's size, mostly for the ions' polarisation beyond it. The motion and its forces are only those within the cell. By the forces that set off that motion, the phonons' mean energy is 49 meV, and so the Huang–Rhys factor is 29. That makes the band 0.62 eV wide at half its height in the cold, and 0.72 eV at 300 K. The two states' parabolas cross 0.09 eV up, which is the classical barrier to capture without light. Any error in HSE06's gap passes into these energies. This capture is at the level (+3/+2), 2.13 eV above the valence-band top and 1.61 eV below the conduction-band bottom. That isn't among the levels above, since the state at a charge of +2 misses being stable by 0.42 eV where it comes nearest. In that state, with one unpaired electron and 80% of the atoms' spin on three O, one Se and three V, it has 3 O at 1.61 to 1.88 Å, and 4 O atoms have moved 0.6 to 0.8 Å off their sites. Stiff modes rule the phonons' mean energy, and far softer ones the atoms' motion, so that Huang–Rhys factor can't be trusted. This isn't the light of a transition within V's own d or f shells, which wasn't calculated. By these energies so much of what the capture frees goes to phonons that it would hardly give light, so its peak and width are only for information. The hole is taken from its band's edge, though by this method it first traps itself in this crystal, by 0.67 eV, which would lower the zero-phonon line by as much. In our tests in GaN, this method's emission peaks were 0.15 to 0.9 eV too low.", "With the Fermi level less than 0.82 eV above the valence-band top its energy is below zero, so it would form until it had pushed the Fermi level back.", "The size correction reaches 1.5 eV, so the energy at a charge of +3 is less sure. The level (0/−1) lies inside r²SCAN's own conduction band, and would leave the gap if it moved with that edge to HSE06's. By this method, the last electron at a charge of −1 is bound hardly more deeply, if at all, than one that traps itself in the perfect crystal, which gains 0.50 eV with its self-interaction avoided. So it may belong or pass to the host, and that charge may not be stable. Only its likeliest places were calculated, so a lower one may have been missed. Only the nearest neighbours are listed, so longer bonds may be left out. In such a compound of V, HSE06's gap may be too wide as well as too narrow, and the levels' depths err with it. The edges' error also passes into the formation energies of charged states, and of those with a shallow or localised carrier."]}, "run_times": {"this_property": ["Our DFT code, r²SCAN single point, 7 runs: from 16 s (30 atoms, 30 k-points) to 2.5 min (91 atoms, 1 k-point, spin-polarised, charged cell) on 4 vCPUs (Intel Xeon), summing to 10 min.", "Our DFT code, HSE06 single point with band energies (30 atoms, 30 k-points, bands at 2 k-points): 4.3 min on 16 vCPUs (AMD EPYC).", "Our DFT code, r²SCAN single point with band energies (30 atoms, 60 k-points, bands at 4 k-points): 10 s on 16 vCPUs (AMD EPYC).", "Our DFT code, r²SCAN DFPT Γ-point phonons, permittivity and Born charges with their ground state (30 atoms, 36 k-points, further k-points of its own for the field's response): 6 s on one H100 GPU.", "pydefect, finite-size charge corrections, 30 runs: 2 to 4 s each on 4 vCPUs, summing to 79 s.", "Its runs, timed or not, include those on the perfect crystal, and any on an element, but not those behind its hull of competing phases."]}}